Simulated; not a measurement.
{"formula": "Y4RhAl", "space_group": "F-43m", "property": "vacancy", "of": {"defect": "Y vacancy", "site": ["Y", "24f", 0.3126, 0, 0], "charge": 0}, "method": {"name": "r²SCAN supercell, relaxed in a fixed cell", "program": "dft", "known_error": "In 25 pure metals the vacancy's energy was 0.3 eV from the measured one on average and up to 1.1 eV off; no alloy or metallic compound was checked, and of magnetic compounds only two oxides, whose O vacancies were 0.3 and 0.9 eV too high."}, "notes": ["It is in a supercell of 48 atoms that repeats every 9.6 Å.", "In the compound the chemical potential of Y is at most its element's, and wherever it is lower, the vacancy costs less by as much.", "An element's sites are numbered in the order in which the structure lists them."], "caution": "Some of these results are doubtful; see the notes after them.", "values": {"formation_energy_with_its_atom_put_in_its_element_eV": 1.82, "the_same_with_no_atom_moved_eV": 2.09, "element_as": "hcp Y (space group P6_3/mmc, ferromagnetic in r²SCAN, unlike the real metal; the moments lower that metal by about 40 meV per Y atom)", "change_of_net_moment_muB": null}, "structure": {"cell": {"a": 13.52}, "sites": [["Y", "16e", 0.1015, 0.1015, 0.1015], ["Y", "24f", 0.3126, 0, 0], ["Y", "24g", 0.5574, 0.25, 0.25], ["Rh", "16e", 0.8921, 0.8921, 0.8921], ["Al", "16e", 0.3275, 0.3275, 0.3275]], "relaxed_in": "r²SCAN", "starting_structure": "a calculated one from the Materials Cloud three-dimensional crystals database, as copied in the data set Massive Atomic Diversity"}, "ground_state": {"method": "r²SCAN", "program": "dft", "energy_above_hull_meV_per_atom": 0, "magnetic_order": "none"}, "notes_on_the_results": {"notes": ["Of the sites that DFT relaxed, the cheapest is Y2.", "Relaxing moves the nearest atoms: 2 Al by 0.08 Å outwards; 10 Y by 0.07 Å inwards on average; 2 Rh by 0.13 Å outwards.", "A learned potential (PET-OMat) gave DFT its first guesses, and found no other low minimum by pushing the atoms around this vacancy. Also relaxed: Y1, 0.86 eV higher (its largest move is Y's 0.37 Å); Y3, 1.01 eV higher (its largest move is Al's 0.13 Å). That comparison is only on the relaxation's coarser k-points.", "It came out with a moment of 1.2 μB, which isn't settled, since r²SCAN gives false moments to some non-magnetic metals."]}, "run_times": {"this_property": ["The learned potential PET-OMat, relaxations of a supercell with a vacancy (47 atoms, 3 defect positions): 33 s on 16 vCPUs (AMD EPYC).", "r²SCAN relaxation in a fixed cell, 9 runs (16 k-points): from 34 s (48 atoms, 4 steps) to 4.4 min (47 atoms, spin-polarised, 4 steps) on 16 vCPUs (AMD EPYC), summing to 13 min.", "r²SCAN single point, 13 runs: from 17 s (24 atoms, 6×6×6 k-mesh) to 6.8 min (47 atoms, 108 k-points, spin-polarised) on 16 vCPUs (AMD EPYC), summing to 28 min.", "r²SCAN single point (24 atoms, 32 k-points): 19 s on 4 vCPUs (AMD EPYC).", "Together these used 11 vCPU-hours.", "Its runs, timed or not, include those on the perfect crystal, but not any shared ones behind its element's energy."]}}